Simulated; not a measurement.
{"formula": "TlBr", "space_group": "Pm-3m", "property": "relaxed structure and ground state", "method": {"name": "vdW-DF2", "program": "VASP 6.6.1", "in_general": "The crystal is relaxed with density functional theory in VASP, a plane-wave PAW code, using vdW-DF2, a nonlocal van der Waals functional, with spin. DFT starts from a learned potential's guess (PET-MAD or PET-OMat) where that lies near the starting structure, and from the starting structure too where the guess goes far. A few collinear magnetic orders are tried wherever a moment survives, and the relaxation keeps the starting symmetry unless such an order lowers it. All this is at 0 K, for perfectly ordered crystals, without zero-point energy, spin–orbit coupling or a Hubbard U. VASP gives the energies, forces and stresses, and our own optimiser moves the atoms and the cell, with the stress corrected for the finite cutoff.", "caveats": ["Spin–orbit coupling, which is left out, may narrow this gap. In our tests on 202 insulators with thallium, pooled over methods from PBE and r²SCAN to hybrids and G₀W₀, it took 0.15 eV off the gap in the median, and up to 1.0."]}, "values": {"volume_Å3_per_atom": 35.82, "density_g_per_cm3": 6.59, "formation_energy_eV_per_atom": -0.975, "band_gap_eV": 2.1, "least_direct_gap_eV": 2.1, "magnetic_order": "none"}, "structure": {"cell": {"a": 4.153}, "sites": [["Tl", "1a", 0, 0, 0], ["Br", "1b", 0.5, 0.5, 0.5]], "relaxed_in": "vdW-DF2", "starting_structure": "a measured one from the Crystallography Open Database", "before_relaxation": {"space_group": "Pm-3m", "cell": {"a": 3.98}, "sites": [["Tl", "1a", 0, 0, 0], ["Br", "1b", 0.5, 0.5, 0.5]]}}, "measured": ["Measured at an unlisted temperature: a = 3.980 Å (Wyckoff, Crystal Structures, volume 1, 1963; COD 9008825). The relaxed volume is 13.6% larger."], "notes_on_the_results": {"notes": ["Relaxed TlBr: space group Pm-3m, 2 atoms in the primitive cell, 35.82 Å³ per atom, 6.59 g/cm³", "Neighbours: Tl has 8 Br at 3.60 Å [TlBr₈ cube]. Br has 8 Tl at 3.60 Å.", "Formation energy: −0.975 eV per atom, from hcp Tl (space group P6_3/mmc) and solid Br₂ (space group Cmce).", "Magnetism: no moments survive from a start with parallel spins.", "Band gap (vdW-DF2): 2.10 eV, direct, at X. Spin–orbit coupling, which is left out, may narrow this gap. In our tests on 202 insulators with thallium, pooled over methods from PBE and r²SCAN to hybrids and G₀W₀, it took 0.15 eV off the gap in the median, and up to 1.0."]}, "run_times": {"this_calculation": ["VASP, vdW-DF2 single point (2 atoms, 5×5×5 k-mesh, spin-polarised, light settings): 34 s on 16 vCPUs (AMD EPYC).", "The learned potential PET-OMat, finite-difference Hessian to precondition DFT's relaxation, 2 runs (2 atoms): 8 s each on 4 vCPUs (AMD EPYC).", "VASP, vdW-DF2 relaxation, 2 runs (2 atoms, 3 steps): 24 s (7×7×7 k-mesh) and 25 s (5×5×5 k-mesh) on 16 vCPUs (AMD EPYC).", "VASP, vdW-DF2 single point with band energies (2 atoms, 128 k-points, bands at 70 k-points): 23 s on 16 vCPUs (AMD EPYC).", "Together these used 29 vCPU-minutes."]}}